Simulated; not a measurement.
{"formula": "BaAlF5", "space_group": "P2_12_12_1", "property": "electronic permittivity and Born charges", "method": {"name": "HSE06 perturbation theory, with the ions held, on the structure from r²SCAN", "program": "dft", "known_error": "In our tests of HSE06 on 19 crystals without moments, the electronic permittivity was typically 2% from the measured one, and at worst 35% too low."}, "notes": ["The indices and the reflectance, at normal incidence, hold well below the gap and above the vibrations, and the polarisability is by Clausius and Mossotti's relation. A single permittivity is a mean over directions, and the single index and the reflectance follow from the mean electronic permittivity. The principal indices are listed lowest first, and the birefringence is their spread.", "Tensors have x along a and y in the plane of a and b, and a Born tensor is that of the atom at its site's listed position, with a row for each direction of the field. An element's sites are numbered in the structure's order.", "The structure's stability wasn't tested in HSE06.", "The remaining notes are on the crystal's structure and ground state.", "The gap of a halide in r²SCAN is typically 25 to 35% too narrow, by our tests."], "values": {"electronic_permittivity": 2.16, "refractive_index": 1.47, "principal_refractive_indices": [1.463, 1.472, 1.478], "birefringence": 0.014, "reflectance_below_the_gap": 0.036, "electronic_polarisability_Å3_per_formula_unit": 6.26, "electronic_permittivity_tensor": [[2.14, 0, 0], [0, 2.17, 0], [0, 0, 2.18]], "born_charges_e": [{"site": "Ba", "mean": 2.65, "tensor": [[2.6, -0.03, -0.01], [-0.02, 2.66, 0.04], [0.01, 0.03, 2.7]]}, {"site": "Al", "mean": 2.88, "tensor": [[2.82, -0.07, 0.06], [0.01, 2.85, -0.04], [-0.05, -0.02, 2.98]]}, {"site": "F1", "mean": -1.08, "tensor": [[-1.13, -0.2, -0.34], [-0.21, -0.92, -0.1], [-0.35, -0.09, -1.18]]}, {"site": "F2", "mean": -1.1, "tensor": [[-0.91, -0.17, 0.17], [-0.18, -1.09, -0.07], [0.18, -0.06, -1.31]]}, {"site": "F3", "mean": -1.12, "tensor": [[-1.06, 0.01, 0.06], [0.01, -1.21, -0.01], [0.08, 0.01, -1.08]]}, {"site": "F4", "mean": -1.13, "tensor": [[-1.14, 0.3, 0.05], [0.3, -1.12, -0.04], [0.06, -0.04, -1.13]]}, {"site": "F5", "mean": -1.11, "tensor": [[-1.17, -0.17, 0.06], [-0.19, -1.17, 0.11], [0.04, 0.11, -0.98]]}]}, "structure": {"cell": {"a": 4.873, "b": 5.625, "c": 13.695}, "sites": [["Ba", "4a", 0.2272, 0.1592, 0.3422], ["Al", "4a", 0.1787, 0.1492, 0.0841], ["F", "4a", 0.0269, 0.8444, 0.4988], ["F", "4a", 0.0495, 0.8999, 0.0197], ["F", "4a", 0.1074, 0.6492, 0.3318], ["F", "4a", 0.15, 0.0484, 0.667], ["F", "4a", 0.2008, 0.5954, 0.6483]], "relaxed_in": "r²SCAN", "starting_structure": "a measured one from the Crystallography Open Database"}, "ground_state": {"method": "r²SCAN", "program": "dft", "energy_above_hull_meV_per_atom": 0, "magnetic_order": "none"}, "run_times": {"this_property": ["HSE06 single point (28 atoms, 8 k-points): 31 s on 16 vCPUs (AMD EPYC).", "HSE06 DFPT permittivity and Born charges with their ground state (28 atoms, 8 k-points): 7.0 min on 16 vCPUs (AMD EPYC).", "Together these used 2.0 vCPU-hours."]}}